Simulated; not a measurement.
{"formula": "Ca7Au3", "space_group": "P6_3mc", "property": "orbital make-up of the electronic states", "method": {"name": "r²SCAN, with Löwdin's projections of the states", "program": "our DFT code", "known_error": "In our tests on 61 crystals, our DFT code and VASP agreed within 0.05 eV on a centre and 1 point on a share nine times in ten, but another choice of orbitals often changes a share by 10 to 60% of itself, and typically moves a centre by 0.1 eV, or by 0.3 for an early metal's d and 0.7 for a metal's p."}, "notes": ["Our DFT code projects the states on free atoms' orbitals, made orthogonal by Löwdin's method, and our own script averages over energy, so counts and shares are approximate.", "A shell's centre is the mean energy of the middle 80% of its filled states, over all its element's atoms, and its marks are the means around their 10% and 90% points. Its count includes its share of the bonds, so a formally empty shell has one too.", "Energies are from the Fermi level, and states are counted down to −12 eV. A shell may have gaps between its marks, so its centre is a mean and needn't be a level. Weight in a distant band can pull a mark far out, and the centre too.", "Densities of states are of both spins, and are converged to about 5%, except beside narrow peaks and in dips. Those at the Fermi level are averaged over about 0.1 eV, so beside a steep edge they take in its tail.", "The empty d shell of Ca is projected on for the shares, and not for the counts.", "The d shell of Ca is wide enough to take in part of the neighbours' states, so its weight at the Fermi level can be too high.", "These states are calculated without spin–orbit coupling, which would split Au 5d."], "caution": "Some of these results are doubtful; see the notes after them.", "structure": {"cell": {"a": 10.407, "c": 6.651}, "sites": [["Ca", "2b", "1/3", "2/3", 0], ["Ca", "6c", 0.1261, 0.8739, 0.21], ["Ca", "6c", 0.4592, 0.5408, 0.5161], ["Au", "6c", 0.1882, 0.8118, 0.7847]], "relaxed_in": "r²SCAN", "starting_structure": "a calculated one from the Open Quantum Materials Database"}, "values": {"filled_shells": {"Au 5d": {"electrons_per_atom": 9.9, "centre_eV": -4.9, "lower_mark_eV": -5.1, "upper_mark_eV": -4.7}}, "states_at_the_fermi_level_per_eV_per_atom": 0.64, "mean_states_per_eV_per_atom_in_ranges_from_the_fermi_level": {"−1.5 to 0 eV": 0.47, "−0.3 to 0 eV": 0.49, "0 to 0.3 eV": 0.85, "0 to 1.5 eV": 1.02}, "shares_at_the_fermi_level_percent": {"Ca 3d": 55, "Au 5d": 2, "the rest": 43}, "states_at_the_fermi_level_per_eV_per_atom_of_its_element": {"Ca 3d": 0.5, "Au 5d": 0.034}}, "ground_state": {"method": "r²SCAN", "program": "our DFT code", "energy_above_hull_meV_per_atom": 2, "magnetic_order": "none"}, "notes_on_the_results": {"notes": ["Within 1.5 eV of the Fermi level the density of states, per eV and atom and averaged over about 0.1 eV, is highest (1.31) at +1.05 eV. It stays above half of that from +0.03 to +1.23 eV. Within 1.5 eV of the Fermi level it is lowest (0.39) at −1.25 eV.", "The rest of the states lies in shells that aren't named, such as most elements' outer s, or in no orbital, as between the atoms. At the Fermi level it is so large that the named shells are a poor description. Most metals' empty p shells aren't projected on, so their neighbours' counts and shares take in part of that weight."]}, "run_times": {"this_property": ["Our DFT code, r²SCAN single point with density of states, 2 runs (20 atoms, 96 k-points, 640-point k-mesh for the density of states): 2.6 to 2.7 min each on 16 vCPUs (Intel Xeon).", "Of these, the runs added for the analysis of the shells (methods run: r²SCAN) used 41 vCPU-minutes.", "Of these, the runs added for the analysis of the Fermi level (methods run: r²SCAN) used 44 vCPU-minutes.", "A calculation may also rest on runs that weren't added for it."]}}